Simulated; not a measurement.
{"formula": "Zr4Pt", "space_group": "I4/mmm", "property": "optical response and colour of a metal", "method": {"name": "r²SCAN", "program": "dft", "known_error": "In our tests on 21 metals, its reflectance near 633 nm missed the measured one by 4 percentage points in the median, but by 19 to 28 in copper, TiN and AuAl₂, and in an earlier test by 38 in VN."}, "notes": ["The spectrum is that of independent particles, without local fields or spin–orbit coupling. The free electrons' damping isn't calculated, but taken as 0.1 eV. The transitions between bands are smeared by 0.1 eV, and their lifetimes, which would smooth peaks and dips, are left out.", "A reflectance is a flat surface's at normal incidence, and the colour is that of its mirror reflection in daylight. They and ε are means over polarisations. The film is free-standing and has that mean ε, and the sunlight is AM1.5G. The sphere is far smaller than the wavelength, and a value for a range is a mean over photon energy.", "The lowest plasmon is taken as the first energy at which ε₁ rises through zero with an ε₂ under 2, or under 5 if that zero is sharp. The strongest peak of energy loss can lie far higher. Over 8 eV ε₁ often grazes zero, so the plasmon can be many eV wide, and another zero could have counted. Its energy hasn't been tested against measurement.", "The remaining notes are on the crystal's structure and ground state.", "Another structure of this formula, one from Alexandria in space group I4/m, lies 6 meV per atom below the crystal."], "values": {"unscreened_plasma_energy_of_free_electrons_eV": 4.21, "least_unscreened_plasma_energy_over_polarisations_eV": 3.02, "polarisation_of_plasmon_and_onset": "across c", "lowest_plasmon_eV": 15.89, "interband_onset_eV": null, "reflectance_percent": {"450 nm": 56, "550 nm": 57, "633 nm": 61, "650 nm": 62}, "permittivity_at_633_nm": {"ε1": -7.0, "ε2": 22}, "interband_ε2": {"0.5 eV": 118, "0.75 eV": 56, "1 eV": 49, "1.25 eV": 37, "1.5 eV": 28, "2 eV": 21, "3 eV": 14, "5 eV": 13}, "plasmonic_quality_−ε1/ε2_at_633_nm": 0.32, "colour_CIELAB": {"L*": 81, "a*": 3, "b*": 2, "C*": 4}, "sunlight_absorbed_by_an_opaque_piece_percent": 35, "daylight_through_a_10_nm_film_percent": 23, "width_of_hyperbolic_range_eV": 0.0, "absorption_of_a_small_sphere_in_water_um2_per_um3": {"400 to 700 nm": 15, "700 to 1350 nm": 4.2}, "mean_interband_ε2_from_800_to_2500_nm": 52}, "structure": {"cell": {"a": 3.341, "c": 19.04}, "sites": [["Zr", "4e", 0, 0, 0.1941], ["Zr", "4e", 0, 0, 0.4136], ["Pt", "2a", 0, 0, 0]], "relaxed_in": "r²SCAN", "starting_structure": "a guess, made by putting other elements into another crystal's structure, and relaxing or resizing it with learned potentials"}, "ground_state": {"method": "r²SCAN", "program": "dft", "energy_above_hull_meV_per_atom": 71, "magnetic_order": "none"}, "notes_on_the_results": {"notes": ["The free electrons' plasma energy is 4.21 eV (4.7 across c and 3.0 along c). The plasmon is given for light polarised across c, where the crystal conducts best. That polarisation's ε₁ first rises through zero at 4.10 eV, but with an ε₂ of 8.7 that is too damped to count as a plasmon. The lowest zero that is sharp, or has little loss, is the plasmon at 15.89 eV.", "Up to 8 eV, the mean ε₂ of the transitions between bands has a local peak of 13 at 5.0 eV. For light polarised across c, the ε₂ of the transitions between bands is already over 1 at 0.3 eV, the lowest energy that is looked at, so no onset is given. A clear window, in which it stays under 1 just above the plasmon, is looked for only where the plasmon lies under 5 eV.", "At 633 nm, depending on the polarisation, it reflects 64% across c and 55% along c, a contrast of 9 points.", "The absorption of a small sphere of it in water has no strong, clear peak between 0.5 and 5 eV, but rises to 40 μm² per μm³ by 5 eV. The sphere's plasmon needs ε₁ near −3.5 and a small ε₂.", "From 2.15 eV to 2.66 eV, ε₁ is negative for one polarisation and positive for another, and that is the widest of several such stretches. But to count as hyperbolic it has to be larger in size than ε₂ in both, and no such range is 0.05 eV wide. Within that stretch it comes nearest at 2.48 eV, where ε is −5.6 + 17i across c and 1.7 + 18i along c."]}, "run_times": {"this_property": ["r²SCAN single point with independent-particle optics (5 atoms, 675 k-points, 91 bands, k·p interpolation between the k-points): 1.9 min on 4 vCPUs (Intel Xeon)."]}}